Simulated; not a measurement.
{"material": "amorphous Nb₂O₅", "defect": "Zr in place of Nb", "method": "These results are calculated by density functional theory, in the hybrid HSE06 unless a key names another functional. The film is modelled by 6 periodic cells, with no surface, which were chosen from 8 for a low energy and a wide gap. First the learned potential PET-MAD-S 1.6 quenched them from the melt at about 60 K/ps, with springs to keep hot anions from pairing. r²SCAN then aged each by keeping whichever of over 100 local disturbances lowered it, and r²SCAN+rVV10 relaxed it to zero stress. Plain r²SCAN then relaxed its atoms once more. Each site is a random Nb atom of a cell. The film only relaxes about the defect, and isn't melted or annealed with it, so an impurity that was there during growth may be bonded otherwise. Our plane-wave PAW DFT code relaxed each charge at fixed volume and spin, first in r²SCAN (500 eV) from distorted starts and from the neighbouring charges' structures, and then in HSE06 (450 eV) from the best of those, at Γ. Spin–orbit coupling and zero-point motion are left out. Charged cells have Kumagai and Oba's correction, and vertical levels that of Gake et al., both in our own code, with the film's dielectric constants from perturbation theory in r²SCAN, at Γ in one to three of its cells.", "known_error": "In our tests, mostly on vacancies, H and main-group guests in oxides and nitrides, a site's thermodynamic level in HSE06 moved by 0.05 eV in VASP at the same structures (root mean square), by 0.2 in a cell four times as large, and by 0.2 with 60% more starts, which moved a mean of six sites by 0.1. Most hardly moved, and a few by 1 eV or more. Those starts moved HSE06's vertical levels by 0.4 eV, and formation energies in both HSE06 and r²SCAN by 0.2, apart from two sites in Si₃N₄. Where we compared them, HSE06's gaps of such cells lay from about 1.5 eV under measured ones (SiO₂ and AlN) to about 1 over (Nb₂O₅), so whether a level near an edge is in a real film's gap isn't settled.", "check_against_measurements": "In HSE06, eleven vertical levels in amorphous oxides were 0.9 eV from measured absorption, photoemission and detrapping energies (root mean square), which misses our bar of 0.6, though an absorption also has the attraction that these leave out. The error in a change was 1.2 eV, against 2.1 for predicting none. HSE06's thermodynamic levels in two silicate glasses failed against redox potentials in melts: under 80% of pairs were in order, and changes were worse than predicting none. A melt compensates each charge and these cells don't, and the errors follow the defect's charge, by about 1 eV for each unit.", "warnings": ["Some of these results are doubtful; see the notes after them."], "definitions": "A level is the Fermi level at which two relaxed charges are equal in energy, whatever barrier lies between them. A vertical level keeps the atoms of its first charge, and has no attraction between electron and hole. Each method's edges are its own highest filled and lowest empty levels of the same cell with nothing added. They can be tail states, and they and the film's own traps can lie on the miscoordinated atoms that a fast quench leaves. U is the level at which a charge gains an electron less that at which it loses one. It is given only at sites where every carrier is on or beside the defect, and the spin on the Zr changes in both steps with no bond between anions made or broken, so its mean needn't be the difference of the mean levels. A carrier counts as spread if under about half of it lies in a sphere of 15 atoms' volume. So small a cell can't hold a shallow, hydrogen-like state. A state with no unpaired electron is spin-restricted. Each method has its own state of each charge, which is the lowest that it found, except that one with a spread carrier has to be 0.7 eV lower to count, and one with a carrier trapped elsewhere 0.5 eV. Charges that weren't tried can be lower, as the film itself can trap further carriers. A bond is any contact within 0.45 Å of the covalent radii's sum that no third atom bridges at over 80°. Formation energies have the Fermi level at the method's own valence edge, and exchange atoms with ω-Zr and bcc Nb. They leave out what the glass itself gained, where undoing the defect shows a gain. If the Zr held all the change, its formal valence would be the charge plus 5. An atom's spin or share is that in its Voronoi cell.", "charges_tried": ["0", "−1", "−2"], "site": "1 of 6", "place_angstrom": [7.38, 2.85, 9.11], "bonds_of_the_Nb_that_was_there_in_r2scan": "O at 1.79, O at 1.87, O at 1.95, O at 1.96, O at 2.13 Å", "the_host_cells_atoms_by_number_of_bonds_in_r2scan": {"Nb": {"5": 5, "6": 20, "7": 5}, "O": {"2": 46, "3": 28, "4": 1}}, "structure_before_relaxing_made_from_the_r2scan_host": {"lattice_angstrom": [[11.512, -0.015, 0.574], [-0.01, 10.748, 0.64], [0.573, 0.649, 11.351]], "positions_angstrom": {"Nb1": [6.66, 9.51, 2.52], "Nb2": [5.42, 9.87, 7.7], "Nb3": [1.35, 2.4, 8.86], "Nb4": [9.35, 10.82, 0.12], "Nb5": [4.85, 7.41, 5.69], "Nb6": [8.28, 1.23, 5.79], "Nb7": [1.37, 9.52, 9.82], "Nb8": [2.93, 7.28, 12.13], "Nb9": [1.31, 6.14, 6.34], "Nb10": [6.07, 6.37, 10.17], "Nb11": [9.18, 4.32, 4.48], "Nb12": [0.21, 3.39, 5.44], "Nb13": [8.45, 7.42, 4.72], "Nb14": [11.64, 7.8, 3.93], "Nb15": [4.45, 2.54, 7.27], "Nb16": [4.84, 9.69, 11.32], "Nb17": [4.88, 6.33, 2.7], "Nb18": [8.22, 8.67, 9.58], "Nb19": [0.41, 5.66, 10.1], "Nb20": [8.89, 1.68, 2.22], "Nb21": [4.58, 11.41, 5.07], "Nb22": [0.83, 11.32, 3.8], "Nb23": [3.16, 1.67, 0.41], "Nb24": [9.33, 5.88, 8.01], "Nb25": [3.36, 6.82, 8.75], "Nb26": [10.09, 7.29, 0.98], "Nb27": [10.92, 9.35, 7.28], "Nb28": [5.66, 3.29, 1.01], "Nb29": [5.6, 3.68, 4.57], "O30": [0.55, 2.57, 7.08], "O31": [9.12, 7.92, 11.44], "O32": [4.17, 7.73, 4.01], "O33": [11.04, 6.0, 12.29], "O34": [8.21, 5.82, 3.73], "O35": [5.47, 10.42, 3.51], "O36": [7.19, 9.56, 8.24], "O37": [9.99, 12.15, 1.37], "O38": [10.49, 0.82, -1.7], "O39": [3.96, 7.71, 1.37], "O40": [9.75, 2.8, 5.75], "O41": [4.13, 2.53, 5.24], "O42": [11.93, 7.79, 10.79], "O43": [4.77, 5.55, 8.98], "O44": [2.79, 2.76, 10.28], "O45": [1.93, 0.61, 9.08], "O46": [2.37, 6.08, 10.71], "O47": [7.7, 6.59, 9.14], "O48": [9.35, 10.58, 6.9], "O49": [2.84, 3.19, 7.82], "O50": [5.41, 2.15, 3.33], "O51": [1.75, 4.51, 5.46], "O52": [2.94, 11.13, 4.53], "O53": [3.98, 11.17, 11.95], "O54": [4.82, 10.13, 9.47], "O55": [0.87, 9.41, 3.04], "O56": [3.27, 6.6, 6.67], "O57": [9.48, 3.37, 2.92], "O58": [10.19, 8.12, 5.31], "O59": [9.85, 7.58, 2.89], "O60": [4.17, 11.39, 7.31], "O61": [8.54, 4.27, 8.42], "O62": [0.89, 2.18, 4.26], "O63": [4.3, 7.54, 10.4], "O64": [8.35, 1.92, 10.3], "O65": [7.4, 3.32, 4.95], "O66": [10.93, 4.8, 4.67], "O67": [11.14, 9.9, 11.85], "O68": [8.16, 10.55, 1.92], "O69": [0.44, 10.28, 5.51], "O70": [10.45, 5.92, 9.6], "O71": [6.74, 7.34, 5.71], "O72": [7.89, 1.93, 7.56], "O73": [4.99, 5.6, 4.65], "O74": [9.43, 8.01, 8.16], "O75": [6.58, 8.27, 10.51], "O76": [-0.81, 0.88, 2.57], "O77": [0.7, 6.99, 1.65], "O78": [1.66, 5.92, 8.36], "O79": [6.46, 0.56, 5.78], "O80": [6.72, 4.38, 10.44], "O81": [8.93, 10.21, 10.26], "O82": [5.55, 2.26, 8.82], "O83": [5.95, 6.1, 12.02], "O84": [4.77, 9.42, 5.85], "O85": [6.32, 7.53, 2.49], "O86": [0.52, 3.81, 9.87], "O87": [3.72, 3.36, 1.14], "O88": [3.06, 5.69, 2.24], "O89": [11.55, 9.89, 8.91], "O90": [4.96, 7.95, 7.81], "O91": [5.75, 4.5, 2.75], "O92": [1.84, 1.26, 1.68], "O93": [11.93, 7.75, 7.34], "O94": [2.58, 9.11, 11.28], "O95": [8.25, 1.01, 3.88], "O96": [8.87, 5.9, 6.17], "O97": [5.19, 1.59, 0.39], "O98": [5.5, 3.93, 6.63], "O99": [2.48, 8.59, 8.67], "O100": [11.13, 5.18, 7.26], "O101": [6.44, 10.24, 12.13], "O102": [7.82, 9.0, 4.05], "O103": [1.27, 6.96, 4.52], "O104": [7.43, 2.61, 1.48], "Zr105": [7.38, 2.85, 9.11]}}, "gap_in_hse06_ev": 4.23, "gap_in_r2scan_ev": 3.12, "levels": [{"charges": "0/−1", "above_valence_edge_in_hse06_ev": 1.14, "below_conduction_edge_in_hse06_ev": 3.09, "above_valence_edge_in_r2scan_ev": 0.42, "notes_on_hse06": ["Here the spin changes on the atoms beside the Zr, and hardly on the Zr itself."]}, {"charges": "−1/−2", "above_valence_edge_in_hse06_ev": 3.75, "below_conduction_edge_in_hse06_ev": 0.49, "above_valence_edge_in_r2scan_ev": 3.06, "notes_on_hse06": ["Here a carrier lies mainly on the film's atoms beyond the defect's first neighbours at charge −2, in a trap that the film has anyway or that the defect made."]}], "vertical_levels": [{"from_charge": "0", "to_charge": "−1", "above_valence_edge_in_hse06_ev": 2.91, "below_conduction_edge_in_hse06_ev": 1.32}], "states_in_hse06": [{"charge": "0", "unpaired_electrons": 1, "carriers": "on or beside the defect", "lowest_of_the_charges_tried_at_fermi_levels": "below 1.14 eV", "formation_energy_in_r2scan_ev": 0.06, "bonds_of_the_added_Zr": "O at 1.91, O at 2.01, O at 2.10, O at 2.17, O at 2.17, O at 2.23 Å", "atoms_with_most_spin": [{"atom": "O72", "spin": 0.86, "from_the_added_atom_angstrom": 2.2, "bonds": "Nb at 2.04, Zr at 2.17 Å"}], "other_minima": [{"uncorrected_energy_over_this_in_hse06_ev": 0.55, "unpaired_electrons": 1}], "unpaired_electrons_tried_in_either_method": [1], "starts": {"HSE06": 3, "r²SCAN": 9}, "largest_force_ev_per_angstrom": 0.015, "relaxed_positions_of_atoms_that_moved_over_0.15_angstrom": {"Nb15": [4.36, 2.48, 7.17], "Nb24": [9.25, 5.75, 8.06], "O50": [5.51, 2.09, 3.43], "O72": [7.78, 2.04, 7.54], "O79": [6.52, 0.63, 5.91], "O80": [6.86, 4.62, 10.54], "O82": [5.45, 2.03, 8.6], "O84": [4.93, 9.42, 5.8], "O87": [3.84, 3.12, 1.38], "O97": [5.23, 1.87, -0.14], "Zr105": [7.09, 2.86, 9.41]}}, {"charge": "−1", "unpaired_electrons": 0, "lowest_of_the_charges_tried_at_fermi_levels": "above 1.14 eV and below 3.75 eV", "formation_energy_in_r2scan_ev": 0.48, "correction_included_in_hse06_ev": 0.02, "bonds_of_the_added_Zr": "O at 1.92, O at 2.02, O at 2.09, O at 2.14, O at 2.15, O at 2.33 Å", "unpaired_electrons_tried_in_either_method": [0], "starts": {"HSE06": 1, "r²SCAN": 8}, "largest_force_ev_per_angstrom": 0.027, "relaxed_positions_of_atoms_that_moved_over_0.15_angstrom": {"Nb6": [8.28, 1.27, 5.96], "O50": [5.54, 2.09, 3.43], "O80": [6.87, 4.6, 10.49], "O82": [5.42, 2.08, 8.62], "O87": [3.88, 3.11, 1.37], "O97": [5.26, 1.85, -0.14], "Zr105": [7.15, 2.84, 9.32]}}, {"charge": "−2", "unpaired_electrons": 1, "carriers": "some trapped elsewhere in the film", "lowest_of_the_charges_tried_at_fermi_levels": "above 3.75 eV", "formation_energy_in_r2scan_ev": 3.54, "correction_included_in_hse06_ev": 0.09, "bonds_of_the_added_Zr": "O at 1.90, O at 2.04, O at 2.10, O at 2.14, O at 2.16, O at 2.30 Å", "atoms_with_most_spin": [{"atom": "Nb25", "spin": 0.74, "from_the_added_atom_angstrom": 5.6, "bonds": "O at 1.96, O at 2.02, O at 2.05, O at 2.05, O at 2.14, O at 2.17, O at 2.44 Å"}], "other_minima": [{"uncorrected_energy_over_this_in_hse06_ev": 0.21, "unpaired_electrons": 1}], "unpaired_electrons_tried_in_either_method": [1], "starts": {"HSE06": 2, "r²SCAN": 8}, "largest_force_ev_per_angstrom": 0.021, "relaxed_positions_of_atoms_that_moved_over_0.15_angstrom": {"Nb6": [8.25, 1.3, 5.97], "O43": [4.91, 5.58, 9.07], "O50": [5.54, 2.09, 3.45], "O80": [6.95, 4.6, 10.57], "O82": [5.43, 2.08, 8.62], "O87": [3.87, 3.08, 1.41], "O97": [5.24, 1.87, -0.15], "Zr105": [7.16, 2.84, 9.37]}}], "notes_on_the_results": {"warnings": ["A later check found that this learned potential's quench tends to leave Nb₂O₅ too open. We haven't tested how that affects the defects."]}}